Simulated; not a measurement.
{"formula": "Sc3Ni2Ir", "space_group": "P-3m1", "property": "plasma frequency and Fermi velocity", "method": {"name": "r²SCAN", "program": "The DFT code and BoltzTraP2 26.3.1", "known_error": "In our tests on 28 metals, its plasma frequencies missed the measured ones by 13% in the median and were mostly too high, most of all in the magnets Fe and FeSn, at 1.7 and 2.6 times the measured."}, "notes": ["BoltzTraP2 interpolated the bands from 2234 irreducible k-points. The sums over the Fermi surface are at 300 K, without spin–orbit coupling. The plasma frequency is Drude's, unscreened. All electrons are taken to have one mean free path λ, which isn't calculated. Correlations that make electrons heavier are left out.", "These are the figures of the magnetic order that is given, and can change much with that order."], "caution": "The crystal's structure or ground state is in some doubt; see the notes after the results.", "structure": {"cell": {"a": 4.488, "c": 11.012}, "sites": [["Sc", "2c", 0, 0, 0.2472], ["Sc", "2d", "1/3", "2/3", 0.0815], ["Sc", "2d", "1/3", "2/3", 0.5838], ["Ni", "1a", 0, 0, 0], ["Ni", "1b", 0, 0, 0.5], ["Ni", "2d", "1/3", "2/3", 0.8328], ["Ir", "2d", "1/3", "2/3", 0.3325]], "relaxed_in": "r²SCAN", "starting_structure": "a calculated one from the Alexandria database"}, "values": {"plasma_frequency_eV": 4.48, "rms_fermi_velocity_1e5_m_per_s": 4.68, "resistivity_times_mean_free_path_1e-16_ohm_m2": 12.2, "lowest_plasma_frequency_eV": 4.41, "highest_plasma_frequency_eV": 4.51, "resistivity_times_mean_free_path_along_best_axis_1e-16_ohm_m2": 12.0, "resistivity_times_mean_free_path_along_worst_axis_1e-16_ohm_m2": 12.5, "spin_polarisation_of_current_percent": -5}, "ground_state": {"method": "r²SCAN", "program": "dft", "energy_above_hull_meV_per_atom": 3, "magnetic_order": "ferrimagnetic"}, "notes_on_the_results": {"notes": ["The plasma frequency is 4.51 eV in the ab plane and 4.41 along c, with a root mean square of 4.48.", "The resistivity times λ is 12.0 × 10⁻¹⁶ Ω m² in the ab plane and 12.5 along c, with a harmonic mean of 12.2.", "The mean plasma frequency is 3.09 eV for the majority spin and 3.24 eV for the minority spin, which add in squares. In these sums the two spins have 0.25 and 0.31 states per eV and atom, with root-mean-square velocities of 4.80 and 4.58 × 10⁵ m/s. With one relaxation time, the current's spin polarisation is 5%, in favour of the minority spin.", "The remaining notes are on the crystal's structure and ground state.", "DFT often gives a metal weak moments that the real one lacks, so this one's may not be real."]}, "run_times": {"this_property": ["r²SCAN single point with band energies, 14 runs (12 atoms, 605 k-points, spin-polarised): from 25 s (bands at 60 k-points) to 56 s (bands at 320 k-points) on 16 vCPUs (AMD EPYC), summing to 9.2 min.", "BoltzTraP2, band interpolation and Boltzmann transport, 5 runs (12 atoms): from 5 s (13 bands, 60 irreducible k-points) to 40 s (14 bands, 2,234 irreducible k-points) on 4 vCPUs (AMD EPYC), summing to 69 s.", "Together these used 2.5 vCPU-hours."]}}